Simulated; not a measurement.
{"formula": "TiS3", "space_group": "P2_1/m", "property": "phonon spectrum", "method": {"name": "harmonic phonons by finite displacements in r²SCAN+rVV10", "program": "The DFT code for the forces and phonopy 4.13 for the interpolation, with our own scripts for the force constants and sums", "known_error": "In our tests of r²SCAN on insulators without moments, the highest optical frequency at Γ, without any longitudinal shift, was typically 1.3% from the measured one (91 crystals) and the entropy at 298 K 1.2% (62), with nine in ten within about 6 and 4%, but one soft polar mode was 30% too low."}, "notes": ["The force constants are from frozen waves at 8 distinct wavevectors, on a superlattice that is at least 6 Å across.", "The LO–TO splitting is from Born charges and ε∞ found by perturbation theory with r²SCAN.", "The sums over the modes are given whether or not the crystal survives to each temperature, and leave out anharmonicity and thermal expansion.", "An instability between the calculated wavevectors could be missed, as could a weak one to a uniform strain.", "The Debye temperature is that of a Debye spectrum with the same mean frequency, and can lie far from the usual one, which rests on the sound waves.", "The dispersion's lines are in the reciprocal axes of the conventional cell, and run from Γ up to the wave that doubles the primitive cell. A point with * is interpolated, which is least sure for the lowest branches, and can make a real mode imaginary. At ζ = 0 the longitudinal modes have their shift for that direction. On a superlattice under 10 Å across, a low mode with * can be off by half or more, as one was in our test of HfVGe.", "Wavevectors q are in the reciprocal axes of the conventional cell."], "caution": "Some of these results are doubtful; see the notes after them.", "structure": {"cell": {"a": 4.996, "b": 3.402, "c": 8.818, "beta": 97.44}, "sites": [["Ti", "2e", 0.2155, 0.25, 0.3476], ["S", "2e", 0.0293, 0.25, 0.822], ["S", "2e", 0.6227, 0.25, 0.8254], ["S", "2e", 0.7381, 0.25, 0.4498]], "relaxed_in": "r²SCAN+rVV10", "starting_structure": "a measured one from the Crystallography Open Database"}, "values": {"has_imaginary_modes": false, "highest_frequency_cm-1": 578, "optical_frequencies_at_gamma_cm-1": [85, 87, 93, 105, 119, 127, 178, 208, 216, 223, 269, 275, 298, 300, 304, 308, 329, 371, 402, 565, 569], "frequencies_at_zone_boundary_cm-1": {"q = (0, 0, 1/2)": [22, 33, 55, 82, 86, 93, 111, 113, 125, 164, 208, 217, 223, 268, 275, 298, 302, 305, 307, 329, 370, 409, 569, 570], "q = (0, 1/2, 0)": [82, 82, 156, 156, 167, 167, 201, 201, 207, 207, 251, 251, 278, 278, 295, 295, 299, 299, 320, 320, 370, 370, 553, 553], "q = (0, 1/2, 1/2)": [83, 83, 158, 158, 167, 167, 197, 197, 208, 208, 251, 251, 280, 280, 295, 295, 299, 299, 319, 319, 370, 370, 553, 553], "q = (1/2, 0, 0)": [83, 88, 98, 109, 122, 123, 139, 145, 168, 172, 216, 217, 244, 247, 268, 268, 302, 307, 334, 335, 384, 384, 572, 578], "q = (1/2, 0, 1/2)": [85, 89, 98, 104, 119, 124, 146, 148, 167, 168, 216, 217, 245, 247, 268, 268, 303, 304, 334, 334, 382, 386, 572, 578], "q = (1/2, 1/2, 0)": [147, 147, 178, 178, 182, 182, 191, 191, 215, 215, 260, 260, 270, 270, 292, 292, 308, 308, 332, 332, 367, 367, 562, 562], "q = (1/2, 1/2, 1/2)": [147, 147, 178, 178, 178, 178, 195, 195, 216, 216, 259, 259, 270, 270, 292, 292, 308, 308, 332, 332, 366, 366, 562, 562]}, "dispersion_cm-1": {"(ζ, 0, 0)": {"ζ = 0": [0, 0, 0, 85, 87, 93, 105, 119, 127, 178, 215, 216, 223, 269, 275, 298, 300, 304, 308, 344, 371, 402, 565, 569], "ζ = 1/8*": [23, 25, 49, 88, 98, 102, 112, 120, 131, 176, 215, 218, 222, 269, 274, 290, 303, 306, 309, 344, 372, 400, 566, 571], "ζ = 1/4*": [49, 51, 91, 92, 109, 121, 125, 129, 141, 171, 215, 220, 224, 268, 272, 278, 303, 307, 318, 342, 374, 396, 569, 573], "ζ = 3/8*": [70, 79, 93, 113, 118, 122, 133, 143, 158, 171, 216, 218, 232, 262, 268, 270, 302, 307, 327, 339, 378, 390, 571, 577], "ζ = 1/2": [83, 88, 98, 109, 122, 123, 139, 145, 168, 172, 216, 217, 244, 247, 268, 268, 302, 307, 334, 335, 384, 384, 572, 578]}, "(0, ζ, 0)": {"ζ = 0": [0, 0, 0, 86, 87, 93, 105, 119, 127, 178, 207, 216, 223, 269, 298, 300, 304, 308, 329, 360, 371, 402, 565, 569], "ζ = 1/8*": [28, 38, 81, 96, 101, 101, 130, 146, 149, 171, 214, 231, 232, 283, 292, 301, 303, 306, 323, 355, 372, 393, 563, 566], "ζ = 1/4*": [75, 84, 87, 102, 118, 158, 177, 179, 185, 192, 230, 250, 252, 274, 291, 295, 303, 309, 320, 337, 375, 376, 558, 560], "ζ = 3/8*": [84, 85, 130, 137, 150, 156, 194, 205, 215, 218, 244, 256, 263, 276, 293, 294, 298, 301, 321, 323, 369, 374, 554, 555], "ζ = 1/2": [82, 82, 156, 156, 167, 167, 201, 201, 207, 207, 251, 251, 278, 278, 295, 295, 299, 299, 320, 320, 370, 370, 553, 553]}, "(0, 0, ζ)": {"ζ = 0": [0, 0, 0, 85, 87, 93, 105, 119, 127, 178, 207, 216, 223, 269, 275, 298, 300, 304, 308, 329, 371, 409, 569, 569], "ζ = 1/8*": [8, 12, 20, 86, 87, 93, 106, 118, 127, 176, 208, 216, 223, 269, 275, 298, 301, 303, 308, 329, 371, 409, 569, 570], "ζ = 1/4*": [15, 23, 37, 84, 86, 93, 108, 116, 126, 171, 208, 216, 223, 269, 275, 298, 302, 304, 307, 329, 371, 409, 569, 570], "ζ = 3/8*": [20, 30, 50, 82, 86, 93, 110, 114, 125, 166, 208, 217, 223, 268, 275, 297, 302, 304, 307, 329, 370, 409, 569, 570], "ζ = 1/2": [22, 33, 55, 82, 86, 93, 111, 113, 125, 164, 208, 217, 223, 268, 275, 298, 302, 305, 307, 329, 370, 409, 569, 570]}}, "density_of_states": {"bin_width_cm-1": 40, "percent_of_modes": [0, 2, 9, 14, 10, 11, 10, 19, 7, 8, 0, 0, 0, 2, 6]}, "mean_frequency_cm-1": 257, "mean_frequency_by_element_cm-1": {"Ti": 259, "S": 256}, "debye_temperature_of_the_mean_frequency_K": 493, "widest_gap_cm-1": 144, "branch_groups": [{"branches": 22, "range_cm-1": [0, 409], "kinetic_energy_percent": {"S": 73, "Ti": 27}}, {"branches": 2, "range_cm-1": [553, 578], "kinetic_energy_percent": {"S": 98}}], "zero_point_energy_meV_per_atom": 47.8, "vibrational_free_energy_meV_per_atom": {"50 K": 48, "100 K": 46, "200 K": 34, "298 K": 13, "600 K": -92, "1000 K": -288}, "vibrational_entropy_J_per_K_mol_atoms": {"50 K": 1.5, "100 K": 6.2, "200 K": 16.5, "298 K": 24.6, "600 K": 40.7, "1000 K": 53.1}, "isochoric_heat_capacity_J_per_K_mol_atoms": {"50 K": 3.6, "100 K": 10.7, "200 K": 18.6, "298 K": 21.6, "600 K": 24.0, "1000 K": 24.6}, "isochoric_specific_heat_at_298_K_J_per_g_K": 0.6, "mean_on_site_force_constant_N_per_m": {"Ti": 216, "S": 158}, "rms_displacement_along_one_axis_at_298_K_Å": {"Ti": 0.081, "S": 0.098}, "rms_displacement_along_one_axis_at_0_K_Å": {"Ti": 0.042, "S": 0.052}, "rms_displacement_by_axis_at_298_K_Å": {"Ti": {"a": 0.091, "b": 0.067, "c": 0.084}, "S": {"a": 0.095, "b": 0.098, "c": 0.1}}}, "measured": ["The measured highest Raman-active phonon that isn't an LO mode is 556 cm⁻¹, at room temperature, by Raman spectroscopy, on whiskers (Wu et al., Nature Communications, 2016).", "A measured frequency includes anharmonicity, which a harmonic one leaves out, and a mode that the measurement doesn't see can lie higher.", "Measured: highest zone-centre phonon 559 cm⁻¹ (type B, Ag diatomic stretching mode, Raman scattering).", "Measured: highest zone-centre phonon 562 cm⁻¹ (298 K, Ag mode, Raman).", "Measured: highest zone-centre phonon 559 cm⁻¹ (Ag diatomic S-S stretch, Raman)."], "ground_state": {"method": "r²SCAN+rVV10", "program": "dft", "energy_above_hull_meV_per_atom": 0, "magnetic_order": "none"}, "notes_on_the_results": {"notes": ["The optical frequencies at Γ are without the shift of the longitudinal modes, which takes none above the highest.", "The zone's boundary is listed only where a wave doubles the cell. The softest mode there has 66% of its kinetic energy on S and 34% on Ti, and moves the atoms mostly along a.", "The displacements are rough, since they rest on long waves that slide layers, chains or molecules past one another.", "The remaining notes are on the crystal's structure and ground state.", "Learned potentials relaxed some other structures of this formula and put them higher, and DFT didn't calculate them, so one may still be lower.", "In r²SCAN+rVV10, a gap as narrow as this crystal's is often half the real one, or less."]}, "run_times": {"this_property": ["r²SCAN+rVV10 single point, 65 runs: from 8 s (8 atoms, 384 k-points) to 2.5 min (16 atoms, 192 k-points) on 16 vCPUs, summing to 63 min.", "r²SCAN DFPT permittivity and Born charges with their ground state (8 atoms, 288 k-points, 1,152-point k-mesh for the field's response in a reduced basis): 3.0 min on 16 vCPUs (Intel Xeon).", "phonopy, phonon spectrum and thermal properties from given force constants (8 atoms): 2 s on 4 vCPUs (AMD EPYC).", "phonopy, phonon density of states from given force constants (8 atoms): 2 s on 4 vCPUs (Intel Xeon).", "phonopy, phonon dispersion from given force constants (8 atoms): 1 s on 4 vCPUs (AMD EPYC).", "Together these used 18 vCPU-hours."]}}